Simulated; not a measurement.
{"formula": "TiPdAu2", "space_group": "Pmmn", "property": "magnetic ground state among collinear orders", "method": {"name": "r²SCAN", "program": "dft", "known_error": "On metals with no moment on V to Ni or in an f shell in our tests, it told rightly whether a magnet has a net moment or is an antiferromagnet in 4 of 7, gave moments to 7 of 18 that have no magnetic order, and made weak magnets' moments several times too large. Its competing phases and elements may have used any of our builds. Put on one zero, their energies agreed within 0.13 meV per atom in nine of ten, but about one magnetic run in fifty ended in another state."}, "notes": ["The moments are spins alone, and a site's is that within a sphere whose radius is about 0.4 of its atom's shortest bond.", "The values with spin–orbit coupling rest on a further run, with no atom moved and the spins started along c. All the others leave it out."], "caution": "Some of these results are doubtful; see the notes after them.", "structure": {"origin_choice": 2, "cell": {"a": 4.73, "b": 5.477, "c": 4.983}, "sites": [["Ti", "2a", 0.25, 0.25, 0.1469], ["Pd", "2b", 0.25, 0.75, 0.1461], ["Au", "4e", 0.25, 0.5008, 0.66]], "relaxed_in": "r²SCAN", "starting_structure": "a calculated one from the Alexandria database"}, "values": {"magnetic_order": "antiferromagnetic", "kind_of_order_is_decided_in_this_method": true, "net_moment_μB_per_formula_unit": 0.0, "site_moments_μB": {"Ti": [0.37, -0.37], "Pd": [0.04, -0.04]}, "with_spin_orbit": {"sizes_of_spin_moments_μB": {"Ti": 0.34}}, "without_it_on_the_same_k_points": {"sizes_of_spin_moments_μB": {"Ti": 0.36}}, "list_of_orders": [{"order": "the ground state's order (spins opposed in none of the Ti–Ti pairs at 3.90 Å and all at 4.99 Å)", "energy_meV_per_magnetic_atom": -7.6}, {"order": "spins opposed in half of the Ti–Ti pairs at 3.90 Å and all at 4.99 Å", "energy_meV_per_magnetic_atom": -6.5}, {"order": "spins opposed in all of the Ti–Ti pairs at 3.90 Å and all at 4.99 Å", "energy_meV_per_magnetic_atom": -5.4}, {"order": "parallel spins", "energy_meV_per_magnetic_atom": 0}]}, "ground_state": {"method": "r²SCAN", "program": "dft", "energy_above_hull_meV_per_atom": 0}, "notes_on_the_results": {"notes": ["By their coarse meshes of k-points, the list's energies can be several meV off.", "Spins are parallel out to 4.73 Å, and opposed in all of the Ti–Ti pairs at 4.98 Å and in all at 5.05 Å. The spins form (001) layers 1.5 to 3.5 Å apart, two up and two down. DFT often gives a metal weak moments that the real one lacks, so this one's may not be real.", "This is the lowest state found from 11 collinear starts. The list's distances and energies, per Ti, are from rougher runs with fewer k-points, on the structure relaxed from parallel spins. With the two compared states relaxed and with the full k-points, this state lies 6.1 meV per Ti below parallel spins. The list leaves out further states, from +1.8 up."]}}